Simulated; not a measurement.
{"formula": "C8H20I4N2O2Pb", "space_group": "C2/c", "property": "refractive index and optical absorption", "method": {"name": "r²SCAN with spin–orbit coupling, by independent particles, with the shift that would give HSE06's gap without the coupling, and without excitons, local fields or phonons", "program": "dft", "known_error": "In our tests it missed 15 measured gaps of compounds of Tl, Pb or Bi by 0.4 eV on average, mostly too low, and eight refractive indices were 4% too high."}, "notes": ["Each transition is smeared by 0.1 eV, which limits how well an onset is placed.", "Local fields would lower the index and the absorption most for light polarised perpendicular to its layers. In our tests on four layered semiconductors, that index less the one within the layers was 0.2 to 0.6 too high, so a large birefringence may be half the real one, and a small one many times too small or of the wrong sign.", "If this is a halide perovskite, its gap with the coupling is far too narrow: in our tests by 0.5 eV with germanium, and in static cubic cells by 1.1 to 2.1 with tin and 1.5 with lead.", "The remaining notes are on the crystal's structure and ground state.", "The gap in r²SCAN+rVV10 is typically 20 to 30% too narrow, by our tests.", "With spin–orbit coupling a gap in r²SCAN+rVV10 is usually too narrow, so it needn't be nearer the real one than the gap without."], "caution": "Some of these results are doubtful; see the notes after them.", "values": {"refractive_index_at_long_wavelengths": 2.08, "electronic_permittivity": 4.32, "refractive_index_at_589_nm": 2.14, "refractive_index_at_589_nm_by_polarisation": {"along c": 2.08, "along b": 2.13, "perpendicular to the bc plane": 2.19}, "birefringence_at_long_wavelengths": 0.189, "birefringence_at_589_nm": 0.109, "abbe_number": null, "onset_of_direct_absorption_at_1_per_μm_eV": 1.56, "onset_above_band_gap_eV": 0.01, "onset_of_direct_absorption_at_10_per_μm_eV": 2.59, "direct_absorption_at_589_nm_per_μm": 0.9, "efficiency_of_an_ideal_solar_cell_0.5_μm_thick_by_direct_absorption_percent": 28.7}, "structure": {"cell": {"a": 9.364, "b": 8.667, "c": 23.023, "beta": 94.58}, "sites": [["N", "8f", 0.0821, 0.2147, 0.1111], ["H", "8f", 0.007, 0.0988, 0.183], ["H", "8f", 0.0395, 0.318, 0.1243], ["H", "8f", 0.0662, 0.0223, 0.6273], ["H", "8f", 0.0848, 0.1775, 0.5246], ["H", "8f", 0.1194, 0.3177, 0.0309], ["H", "8f", 0.1386, 0.1133, 0.0335], ["H", "8f", 0.1422, 0.2964, 0.4681], ["H", "8f", 0.1884, 0.2117, 0.127], ["H", "8f", 0.1984, 0.0269, 0.8763], ["H", "8f", 0.2064, 0.1768, 0.3813], ["Pb", "4e", 0, 0.6085, 0.25], ["C", "8f", 0.0057, 0.0817, 0.136], ["C", "8f", 0.0737, 0.2104, 0.046], ["C", "8f", 0.081, 0.1924, 0.4775], ["C", "8f", 0.1451, 0.0743, 0.3924], ["O", "8f", 0.1448, 0.06, 0.4539], ["I", "8f", 0.0537, 0.3962, 0.8896], ["I", "8f", 0.2372, 0.3427, 0.2514]], "relaxed_in": "r²SCAN+rVV10", "starting_structure": "a measured one from the Crystallography Open Database"}, "ground_state": {"method": "r²SCAN+rVV10", "program": "dft", "energy_above_hull_meV_per_atom": 132, "magnetic_order": "none"}, "notes_on_the_results": {"notes": ["Every transition is moved up by 0.23 eV, which without the coupling would make the least direct gap 2.49 eV, as in HSE06. The coupling narrows r²SCAN's least direct gap by 0.93 eV, to 1.33 eV, which the shift makes 1.56 eV. It narrows r²SCAN's band gap by 0.93 eV, and the same change turns the 2.49 eV in HSE06 into 1.55 eV.", "The absorption at 589 nm is rough: near that height above the edge, a sum on this k-mesh without the coupling is up to 90% off the converged absorption. The absorption that is given below without the coupling is the converged one.", "Some polarisation reaches 1 per μm at 1.56 eV, and at 2.31 eV all of them do, a spread of 0.75 eV. The first polarisation lies along b and the last perpendicular to the ab plane, 90° apart. In between, the strongest absorption falls back to 0.86 per μm, at 2.14 eV.", "Up to 9 eV, the mean ε₂, smoothed by 0.1 eV, has 5 peaks, of which the lowest in energy and the most prominent are 1.1 at 1.9 eV, 3.9 at 2.8 eV, 2.7 at 3.5 eV and 3.5 at 7.5 eV.", "Light of 589 nm lies above the direct gap, so the index there is the real part of a complex one, which we haven't tested and which can change fast with the wavelength. The mean index rises by 0.1541 from 656 to 486 nm, for an Abbe number of 7.4, which doesn't count, since the crystal absorbs at or near those wavelengths.", "Sunlight (AM1.5G) offers 27.1 mA/cm² above the band gap of 1.55 eV, of which a film 500 nm thick on a mirror, with no reflection at its front, absorbs 24.9. With only the radiative loss of a perfect absorber with that gap, a film's efficiency would be 28.7%.", "Without the coupling, by the same functional and shift, absorption would reach 1 per μm at 2.49 eV, which is at its band gap of 2.49 eV; the spread between polarisations would be 0.87 eV; the index at 589 nm would be 2.18; a film's efficiency would be 12.2%.", "The remaining notes are on the crystal's structure and ground state.", "The ground state's band edges weren't searched for again with spin–orbit coupling, so its gap with that may be too wide."]}, "run_times": {"this_property": ["r²SCAN single point, 2 runs (74 atoms): 9 s (15 k-points) and 19 s (50 k-points) on 16 vCPUs (AMD EPYC).", "r²SCAN single point with band energies, 6 runs (74 atoms, 15 k-points): from 14 s (bands at 12 k-points) to 25 s (bands at 51 k-points) on 16 vCPUs (AMD EPYC), summing to 1.9 min.", "HSE06 single point with band energies (74 atoms, 9 k-points, bands at 5 k-points): 43 s on 32 vCPUs (AMD EPYC).", "r²SCAN+SOC single point with band energies (74 atoms, 15 k-points, with a search for the band edges over many further k-points): 1.9 min on 16 vCPUs (AMD EPYC).", "r²SCAN+SOC single point with independent-particle optics (74 atoms, 15 k-points, 120-point k-mesh for the optics, 724 bands): 8.3 min on 16 vCPUs (AMD EPYC).", "r²SCAN single point with independent-particle optics, 2 runs (74 atoms, 362 bands): 52 s (24 k-points, 12-point k-mesh for the optics, k·p interpolation between the k-points) and 70 s (15 k-points, 120-point k-mesh for the optics) on 16 vCPUs (AMD EPYC).", "Together these used 4.3 vCPU-hours."]}}